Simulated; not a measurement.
{"formula": "Hg3GeS2F6", "space_group": "C2/m", "property": "spin–orbit splittings at the band edges", "method": {"name": "r²SCAN with spin–orbit coupling", "program": "dft", "known_error": "In our tests on 11 semiconductors with no atom heavier than tellurium, r²SCAN's split-off energies were typically 5% under the measured ones (in Carrier and Wei, arXiv:cond-mat/0403409), while its gaps are usually too narrow, and its spin splittings have had only one test against measurement (Sakano et al., arXiv:1205.3005)."}, "notes": ["The bands, and so the gap, were made self-consistent with spin–orbit coupling, with no atom moved.", "The crystal has an inversion, which with time reversal keeps every level twofold, so no band's spins are split.", "Coordinates of k are in the reciprocal axes of the conventional cell.", "The remaining notes are on the crystal's structure and ground state.", "The gap of a halide in r²SCAN is typically 25 to 35% too narrow, by our tests."], "structure": {"cell": {"a": 13.124, "b": 6.839, "c": 4.798, "beta": 104.98}, "sites": [["Hg", "2a", 0, 0, 0], ["Hg", "4f", 0.25, 0.25, 0.5], ["Ge", "2d", 0, 0.5, 0.5], ["S", "4i", 0.188, 0, 0.151], ["F", "4i", 0.4075, 0, 0.7206], ["F", "8j", 0.0767, 0.3091, 0.7189]], "relaxed_in": "r²SCAN", "starting_structure": "a calculated one from the Alexandria database"}, "values": {"r²SCAN_gap_without_the_coupling_eV": 3.26, "r²SCAN_gap_with_the_coupling_eV": 3.25, "valence_top_at": "near k = (0.76, 0, −0.03)", "conduction_bottom_at": "Γ", "valence_spin_splitting_meV": 0, "valence_spin_splitting_coefficient_α_eV_Å": 0, "conduction_spin_splitting_meV": 0, "conduction_spin_splitting_coefficient_α_eV_Å": 0}, "ground_state": {"method": "r²SCAN", "program": "dft", "energy_above_hull_meV_per_atom": 0, "magnetic_order": "none"}, "notes_on_the_results": {"notes": ["Without the coupling, neither edge is a threefold level that lies clear of the other bands, so no split-off energy is given."]}, "run_times": {"this_property": ["r²SCAN+SOC single point with band energies (12 atoms, 48 k-points, with a search for the band edges over many further k-points): 16 s on 16 vCPUs (Intel Xeon)."]}}